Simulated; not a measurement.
{"formula": "ErRhSn", "space_group": "P-62m", "property": "surface energy and work function", "of": {"face": "(1 1 -2 0)", "terminations": ["Er, with 3 Rh at 0.73 Å beneath it as cut", "2 Er, with Sn at 0.48 Å beneath it as cut"]}, "method": {"name": "r²SCAN on a slab", "program": "our DFT code", "known_error": "In our r²SCAN tests, work functions were 0.2 eV too low on average and up to 0.7 (37 faces of 16 crystals), and five elements' mean surface energies within 21% of measurement; compounds' are untested."}, "notes": ["The surface stress is rough: in our test on one face of a metal, it went from 0.8 to 1.9 N/m with the mesh and the thickness.", "The slab's two sides differ, so its energy and stress are their means, and any pair of numbers is in the order of the terminations.", "The slab is bare and stoichiometric. A learned potential (PET-OMat) chose its cut and starting positions, from which r²SCAN relaxed it, with its middle held. A reconstruction may have been missed, and no other thickness was tried.", "The values leave out spin–orbit coupling.", "The remaining notes are on the crystal's structure and ground state.", "Er is calculated as trivalent, with its 4f electrons held in the core, so their moment and levels are left out. Its PAW file is pslibrary's, regenerated with an added f projector that was set by agreement with VASP.", "The ground state's values with spin–orbit coupling are our DFT code's without it, plus the changes that VASP finds in r²SCAN, since our DFT code can't add it with our PAW files that hold 4f electrons in the core."], "caution": "The crystal's structure or ground state is in some doubt; see the notes after the results.", "values": {"mean_surface_energy_J_per_m2": 1.47, "work_function_eV": [3.64, 3.45], "mean_tensile_surface_stress_averaged_over_directions_N_per_m": 0.5, "outer_atoms_move_out_from_slab_middle_A": [{"Er": -0.23}, {"Er": -0.3}]}, "structure": {"cell": {"a": 7.556, "c": 3.713}, "sites": [["Er", "3f", 0.4034, 0, 0], ["Rh", "1a", 0, 0, 0], ["Rh", "2d", "1/3", "2/3", 0.5], ["Sn", "3g", 0.7347, 0, 0.5]], "relaxed_in": "r²SCAN", "starting_structure": "a measured one from the Crystallography Open Database", "slab": {"atoms": 27, "thickness_A": 11.3, "surface_cell": {"a": 3.71, "b": 13.09, "gamma": 90.0}}}, "ground_state": {"method": "r²SCAN", "program": "our DFT code", "energy_above_hull_meV_per_atom": 0, "magnetic_order_without_4f_moments": "none"}, "notes_on_the_results": {"notes": ["The cut breaks 16.5 Er–Sn (3.26 Å), 14.4 Er–Rh (2.96 to 3.05 Å) and 8.2 Rh–Sn (2.73 to 2.81 Å) bonds per nm², for the two new faces together.", "Another cut of this face gives 1.49 J/m², as the mean of its two sides.", "The remaining notes are on the crystal's structure and ground state.", "Learned potentials relaxed some other structures of this formula and put them higher, and DFT didn't calculate them, so one may still be lower."]}, "run_times": {"this_property": ["The learned potential PET-OMat, first guess at the structure, which DFT may not use (9 atoms): 9 s on 4 vCPUs (AMD EPYC).", "The learned potential PET-OMat, screening and relaxations of candidate slabs, 3 runs (at most 112 atoms): from 43 s (1 face) to 5.2 min (10 faces) on 16 vCPUs (AMD EPYC), summing to 7.1 min.", "Our DFT code, r²SCAN relaxation in a fixed cell, 5 runs (cell with vacuum): from 43 s (18 atoms, 50 k-points, 5 steps) to 93 s (36 atoms, 30 k-points, 6 steps) on 16 vCPUs (AMD EPYC), summing to 5.4 min.", "Our DFT code, r²SCAN single point, 6 runs: from 34 s (18 atoms, 120 k-points, cell with vacuum) to 80 s (36 atoms, 60 k-points, cell with vacuum) on 16 vCPUs (AMD EPYC), summing to 5.7 min.", "Our DFT code, r²SCAN single point, 3 runs (9 atoms): from 1.7 min (1,200 k-points) to 1.9 min (1,350 k-points) on 4 vCPUs (AMD EPYC), summing to 5.4 min.", "Together these used 5.2 vCPU-hours.", "These runs were for 5 cuts of its faces together."]}}